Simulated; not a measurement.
{"formula": "ScZr3", "space_group": "P6_3/mmc", "property": "Bader charges", "method": {"name": "r²SCAN, with Bader's analysis of the density", "program": "our DFT code", "known_error": "In our tests on over 100 crystals, our DFT code's and VASP's mean charges of an element differed by 0.01 e in the median, and by about 0.3 e at most, in perchlorates, where our DFT code's match a calculation with all the electrons."}, "notes": ["A Bader charge is not an oxidation state: in a salt it's usually smaller, and in an alloy it also counts how the atoms share the space.", "Our own script averages the atoms' charges, and gives any maximum of the density on a bond between two like atoms of a non-metal or metalloid to those atoms.", "Electrons between the atoms, as in an electride, count as an atom's unless the density has a maximum there."], "structure": {"cell": {"a": 6.519, "c": 5.121}, "sites": [["Sc", "2c", "1/3", "2/3", 0.25], ["Zr", "6h", 0.8326, 0.6652, 0.25]], "relaxed_in": "r²SCAN", "starting_structure": "a calculated one from the Materials Project"}, "values": {"mean_charges_e": {"Sc": 1.18, "Zr": -0.39}, "mean_basin_volumes_Å3": {"Sc": 13.6, "Zr": 26.8}}, "ground_state": {"method": "r²SCAN", "program": "our DFT code", "energy_above_hull_meV_per_atom": 7, "magnetic_order": "none"}, "run_times": {"this_property": ["Our DFT code, r²SCAN single point with Bader charges (8 atoms, 640 k-points): 27 s on 4 vCPUs (AMD EPYC)."]}}